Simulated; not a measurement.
{"formula": "Ca5As4", "space_group": "Cmce", "property": "refractive index and optical absorption", "method": {"name": "r²SCAN+rVV10 by independent particles, moved to HSE06's gap, without excitons, local fields, phonons or spin–orbit coupling", "program": "dft", "known_error": "In our tests on 54 crystals with direct gaps over 1.2 eV, it missed the refractive index measured below the gap by 3% on average, while Abbe numbers were about a quarter too high, and absorption near the edge was often only half the measured."}, "notes": ["Coordinates of k are in the reciprocal axes of the conventional cell."], "caution": "Some of these results are doubtful; see the notes after them.", "values": {"refractive_index_at_long_wavelengths": 2.95, "electronic_permittivity": 8.7, "refractive_index_at_589_nm": 3.27, "refractive_index_at_589_nm_by_polarisation": {"along a": 3.3, "along b": 3.22, "along c": 3.3}, "birefringence_at_long_wavelengths": 0.086, "birefringence_at_589_nm": 0.082, "abbe_number": null, "onset_of_direct_absorption_at_1_per_μm_eV": 1.31, "onset_above_band_gap_eV": 0.5, "onset_of_direct_absorption_at_10_per_μm_eV": 2.65, "direct_absorption_at_589_nm_per_μm": 3.4, "efficiency_of_an_ideal_solar_cell_0.5_μm_thick_by_direct_absorption_percent": 16.5}, "structure": {"cell": {"a": 15.214, "b": 7.676, "c": 7.705}, "sites": [["Ca", "4a", 0, 0, 0], ["Ca", "16g", 0.1469, 0.1686, 0.3364], ["As", "8d", 0.1971, 0, 0], ["As", "8f", 0, 0.1155, 0.6155]], "relaxed_in": "r²SCAN+rVV10", "starting_structure": "a calculated one from the Open Quantum Materials Database"}, "ground_state": {"method": "r²SCAN+rVV10", "program": "dft", "energy_above_hull_meV_per_atom": 0, "magnetic_order": "none"}, "notes_on_the_results": {"notes": ["Every transition is moved up by 0.36 eV, which makes the least direct gap 1.26 eV, as in HSE06. The band gap in HSE06 is 0.80 eV, and without phonons nothing is absorbed between the two.", "The transition across r²SCAN+rVV10's least direct gap, at a point near k = (0, 0.4, 0.07), is weak: its Kane energy 2|p|²/m is 0.04 eV, as a mean over polarisations (0.12 along a, 0.00 along b and 0.00 along c). The first transition at that point whose mean Kane energy is 1 eV or more lies 1.68 eV higher.", "The polarisations' onsets lie close together: their spread, from where one reaches 1 per μm to where all do, is 0.05 eV.", "Up to 8 eV, the mean ε₂, smoothed, has peaks of 1.5 at 1.5 eV, 10 at 3.0 eV and 16 at 3.8 eV.", "Light of 589 nm lies above the direct gap, so the index there is the real part of a complex one, which we haven't tested and which can change fast with the wavelength. The mean index rises by 0.5839 from 656 to 486 nm, for an Abbe number of 3.9, which doesn't count, since the crystal absorbs at or near those wavelengths.", "Sunlight (AM1.5G) offers 54.4 mA/cm² above the band gap of 0.80 eV, of which a film 500 nm thick on a mirror, with no reflection at its front, absorbs 35.2 by direct transitions. With only the radiative loss of a perfect absorber with that gap, a film's efficiency would be 16.5%. With so indirect a gap a real film also absorbs with a phonon's help, as silicon does, and could be far more efficient.", "The onsets share the error of HSE06's gap. In our tests on 27 semiconductors to which it gave under 1 eV, HSE06 missed the measured gap by 0.2 eV on average.", "The remaining notes are on the crystal's structure and ground state.", "In r²SCAN+rVV10, a gap as narrow as this crystal's is often half the real one, or less."]}, "run_times": {"this_property": ["HSE06 single point with band energies (18 atoms, 36 k-points, bands at 6 k-points): 69 s on 16 vCPUs (AMD EPYC).", "r²SCAN+rVV10 single point with independent-particle optics, 2 runs (18 atoms, 90 k-points): 26 s (1 k-point for the optics, 77 empty bands) and 7.9 min (132 empty bands) on 16 vCPUs (AMD EPYC).", "Together these used 2.5 vCPU-hours."]}}